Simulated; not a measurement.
{"formula": "TaFe2", "space_group": "P6_3/mmc", "property": "surface energy and work function", "of": {"face": "(1 0 -1 0)", "termination": "Ta2Fe, with 2 Fe at 0.70 Å beneath it as cut"}, "method": {"name": "r²SCAN on a slab", "program": "dft", "known_error": "In our r²SCAN tests on four faces of Fe and Ni, work functions were 0.25 to 1.0 eV too low, and Fe's mean surface energy matched measurement; other magnets' are untested."}, "notes": ["The slab was started in the crystal's magnetic order, and no other was tried at the face.", "The surface stress is rough: in our test on one face of a metal, it went from 0.8 to 1.9 N/m with the mesh and the thickness.", "The moments are sizes, for each element's outermost atoms, however deep those lie. Each is within a sphere whose radius is about 0.4 of its atom's shortest bond, so a change in that bond at the face changes the value by that alone.", "The cut breaks 41.6 Ta–Fe (2.80 to 2.87 Å), 10.4 Fe–Fe (2.39 Å) and 10.4 Ta–Ta (2.95 Å) bonds per nm², for the two new faces together.", "The slab is bare and stoichiometric. A learned potential (PET-OMat) chose its cut and starting positions, from which r²SCAN relaxed it. A reconstruction may have been missed, and no other thickness was tried.", "The values leave out spin–orbit coupling.", "The remaining notes are on the crystal's structure and ground state.", "r²SCAN can give a metal moments that are too large, or that the real one lacks, and can choose the wrong order."], "values": {"surface_energy_J_per_m2": 2.91, "work_function_eV": 4.36, "tensile_surface_stress_averaged_over_directions_N_per_m": 2.2, "outer_atoms_move_out_from_slab_middle_A": {"Ta": -0.2, "Fe": 0.09}, "moment_within_spheres_of_topmost_atoms_μB": {"Fe": 3.02}, "their_moment_within_spheres_in_the_crystal_μB": {"Fe": 2.45}}, "structure": {"cell": {"a": 4.863, "c": 7.907}, "sites": [["Ta", "4f", "1/3", "2/3", 0.0578], ["Fe", "2a", 0, 0, 0], ["Fe", "6h", 0.8307, 0.6614, 0.25]], "relaxed_in": "r²SCAN", "starting_structure": "a calculated one from the Materials Project", "slab": {"atoms": 36, "thickness_A": 12.6, "surface_cell": {"a": 4.86, "b": 7.91, "gamma": 90.0}}}, "ground_state": {"method": "r²SCAN", "program": "dft", "energy_above_hull_meV_per_atom": 0, "magnetic_order": "ferromagnetic"}, "notes_on_the_results": {"notes": ["Another cut of this face gives 2.91 J/m²."]}, "run_times": {"this_property": ["The learned potential PET-OMat, first guess at the structure, which DFT may not use (12 atoms): 10 s on 4 vCPUs (AMD EPYC).", "The learned potential PET-OMat, screening and relaxations of candidate slabs, 3 runs (at most 96 atoms): from 67 s (1 face) to 3.3 min (12 faces) on 16 vCPUs (AMD EPYC), summing to 5.7 min.", "r²SCAN relaxation in a fixed cell, 6 runs (spin-polarised, cell with vacuum): from 69 s (36 atoms, 40 k-points, 5 steps) to 13 min (72 atoms, 24 k-points, 6 steps) on 16 vCPUs (AMD EPYC), summing to 27 min.", "r²SCAN single point, 10 runs (spin-polarised): from 18 s (12 atoms, 1,296 k-points) to 10 min (72 atoms, 48 k-points, cell with vacuum) on 16 vCPUs (AMD EPYC), summing to 31 min.", "Together these used 17 vCPU-hours.", "These runs were for 6 cuts of its faces together."]}}